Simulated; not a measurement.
{"material": "amorphous Si₂Ta₂O₉ on monolayer MoS₂", "family": "amorphous insulators on monolayer channels", "design": {"channel": "MoS2", "host": "Si", "guest": "Ta", "share": 0.5, "nitrogen": 0}, "what": "band alignment of amorphous Si₂Ta₂O₉ and monolayer MoS₂, as the mean of 16 stacks", "method": "A stack is periodic, with one perfect trigonal prismatic sheet of 12 formula units between the two faces of a film of the insulator. The film was melted and quenched alone by the learned potential PET-MAD, with every mass set to 25 u, and four hydrogens on each face, which extra anions balance (two H₂O in an oxide). Restraints kept it within 21 Å, the anions apart, and each hydrogen on an anion near its face. That potential, with D3's dispersion, laid the sheet on the film and set the stack's height. Then r²SCAN+rVV10 relaxed its atoms for up to about eight steps at Γ, and r²SCAN at one other k-point lined up the sheet and the film's middle by the potentials at their atoms. The insulator's edges are medians over 6 cells of the glass alone, which PET-MAD quenched and r²SCAN relaxed. They are from PBE0 with 1/ε∞ of exact exchange, in one snapshot of PET-MAD's zero-point and 300 K vibrations. The sheet is cut from the 2H crystal, as r²SCAN+rVV10 relaxes that. Its edges are the free sheet's in HSE06, each moved as spin–orbit coupling moves r²SCAN's. The code is our DFT code, but for the crystal, the spin–orbit shifts and the glass's ε∞, which are VASP's. The optical permittivity is from r²SCAN in VASP.", "check_against_measurements": {"summary": "This method failed its check, against 20 barriers for holes by photoemission on MoS₂ and WS₂ of one or more layers. A change of insulator was 1.31 eV off (root mean square), where 0.5 was allowed and predicting no change gives 1.28. The values were 1.0 eV off, and the worst, one each of TiO₂ and ZnO, 2.5 eV. Three changes of channel on silica were 0.95 eV off, against 0.57. Six conduction edges by internal photoemission were from 0.4 eV too low to 1.4 eV too high. These figures are from before hydrogen was tethered to the anions in the melt. The channel's gap, which the barrier for electrons subtracts, is unchecked, as are the density, the permittivity and the bonds.", "properties": {}}, "caveats": ["The barriers rest on the dipoles of the film's faces, which the potential and the assumed amount of hydrogen set, and the standard errors leave that out. The potential feels no long-range field, and nothing keeps a film unpolarised. So a stack's barriers are for the film's middle, between faces whose own can differ by 2 eV. An insulator that is grown on a sheet may meet it quite differently, and its screening of the sheet's gap isn't included.", "A stack has a gap if r²SCAN gives it over 0.3 eV at its one k-point. The others are averaged in, and the mean is unsound if they are the majority.", "By our own rule, a cell is partly crystallised if its cations' strongest Bragg peak is over half a perfect crystal's. Glassy ones have 0.15 to 0.4 of it, and some lie between.", "The hybrid's gaps of these glasses can miss those of real films by about 2 eV either way. Silica's is 9.9 eV against a measured 8.9 (Afanas'ev and Stesmans, 2000).", "The quick quench leaves defects in some films, such as molecules of water, or silicon with under four anions."], "against_photoemission": "This very pair wasn't compared. In the check's SiO₂ on monolayer MoS₂, the insulator's conduction edge over the channel's valence edge is 1.41 eV above one group's measured value. In the check's SiO₂ on multilayer MoS₂, the insulator's conduction edge over the channel's valence edge is 0.97 eV above one group's measured value. This design may miss by another amount.", "percent_of_stacks_with_a_gap": 100.0, "channel_gap_ev": 2.088, "values": {"electron_barrier_ev": 1.245, "hole_barrier_ev": 3.424, "insulator_gap_ev": 6.758, "density_g_cm3": 4.57, "optical_permittivity": 2.94}, "standard_errors_of_sampling": {"electron_barrier_ev": 0.145, "hole_barrier_ev": 0.156, "insulator_gap_ev": 0.165, "density_g_cm3": 0.097, "optical_permittivity": 0.047}, "standard_deviation_between_stacks_ev": 0.418, "with_the_glass_edges_from": {"r2scan": {"electron_barrier_ev": 0.263, "hole_barrier_ev": 1.882}, "hse06": {"electron_barrier_ev": 0.625, "hole_barrier_ev": 2.64}, "dielectric_dependent_pbe0_at_rest": {"electron_barrier_ev": 1.285, "hole_barrier_ev": 3.657}}, "partly_crystallised_but_counted_with_the_rest": {"stacks": "0 of 16", "cells_of_the_glass": "0 of 6"}, "estimate_for_four_sheets": {"how": "No such stack was calculated. Four free sheets' edges are placed by the potentials at their outermost sheet's atoms, in the monolayer's line-up. They are from a 6×6 k-mesh, which can widen the gap by about 0.1 eV.", "electron_barrier_ev": 1.253, "hole_barrier_ev": 3.964, "channel_gap_ev": 1.541}, "definitions": "The barrier for holes is the channel's valence edge less the insulator's, and that for electrons is the insulator's conduction edge less the channel's. By our own rule, the glass's valence edge passes over one filled level for every 20 anions, which in oxides usually puts it 0.2 to 0.7 eV under the highest, and with nitrogen can put it further. Its conduction edge passes over up to as many empty levels that are spread over fewer than ten atoms.", "run_times": ["r²SCAN and HSE06 on the channel in our DFT code, 2 runs (3 to 12 atoms): 8 to 30 s each on 16 vCPUs (AMD EPYC, Intel Xeon).", "melt, quench and vibrations of the glass with PET-MAD, 6 runs (104 atoms): 1,718 to 2,191 s each on 4 vCPUs (AMD EPYC).", "r²SCAN relaxation of the glass in our DFT code, 6 runs (104 atoms): 182 to 539 s each on 16 vCPUs (AMD EPYC, Intel Xeon).", "levels of the glass in our DFT code, once with HSE06 and twice with dielectric-dependent PBE0, 6 runs (104 atoms): 229 to 577 s each on 16 vCPUs (AMD EPYC, Intel Xeon).", "melt and quench of the film with PET-MAD, 16 runs (129 atoms): 818 to 2,150 s each on 4 vCPUs (AMD EPYC, Intel Xeon).", "relaxation of the sheet on the film with PET-MAD and D3, 16 runs (165 atoms): 249 to 779 s each on 4 vCPUs (AMD EPYC, Intel Xeon).", "r²SCAN+rVV10 relaxation of the stack in our DFT code, 16 runs (165 atoms): 58 to 163 s each on 16 vCPUs (AMD EPYC, Intel Xeon)."]}